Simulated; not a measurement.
{"formula": "MgCuAu4", "space_group": "C2/m", "property": "orbital make-up of the electronic states", "method": {"name": "r²SCAN, with Löwdin's projections of the states", "program": "our DFT code", "known_error": "In our tests on 61 crystals, our DFT code and VASP agreed within 0.05 eV on a centre and 1 point on a share nine times in ten, but another choice of orbitals often changes a share by 10 to 60% of itself, and typically moves a centre by 0.1 eV, or by 0.3 for an early metal's d and 0.7 for a metal's p."}, "notes": ["Our DFT code projects the states on free atoms' orbitals, made orthogonal by Löwdin's method, and our own script averages over energy, so counts and shares are approximate.", "A shell's centre is the mean energy of the middle 80% of its filled states, over all its element's atoms, and its marks are the means around their 10% and 90% points. Its count includes its share of the bonds, so a formally empty shell has one too.", "Energies are from the Fermi level, and states are counted down to −12 eV. A shell may have gaps between its marks, so its centre is a mean and needn't be a level. Weight in a distant band can pull a mark far out, and the centre too.", "Densities of states are of both spins, and are converged to about 5%, except beside narrow peaks and in dips. Those at the Fermi level are averaged over about 0.1 eV, so beside a steep edge they take in its tail.", "These states are calculated without spin–orbit coupling, which would split Au 5d."], "caution": "Some of these results are doubtful; see the notes after them.", "structure": {"cell": {"a": 9.502, "b": 3.661, "c": 5.985, "beta": 108.39}, "sites": [["Mg", "2a", 0, 0, 0], ["Cu", "2c", 0, 0, 0.5], ["Au", "4i", 0.3367, 0, 0.1761], ["Au", "4i", 0.3473, 0, 0.6646]], "relaxed_in": "r²SCAN", "starting_structure": "a calculated one from the Alexandria database"}, "values": {"filled_shells": {"Cu 3d": {"electrons_per_atom": 9.8, "centre_eV": -2.52, "lower_mark_eV": -4.3, "upper_mark_eV": -1.8}, "Au 5d": {"electrons_per_atom": 9.8, "centre_eV": -4.67, "lower_mark_eV": -6.4, "upper_mark_eV": -2.7}}, "states_at_the_fermi_level_per_eV_per_atom": 0.28, "mean_states_per_eV_per_atom_in_ranges_from_the_fermi_level": {"−1.5 to 0 eV": 0.29, "−0.3 to 0 eV": 0.29, "0 to 0.3 eV": 0.28, "0 to 1.5 eV": 0.26}, "shares_at_the_fermi_level_percent": {"Au 5d": 16, "Cu 3d": 7, "the rest": 77}, "states_at_the_fermi_level_per_eV_per_atom_of_its_element": {"Cu 3d": 0.12, "Au 5d": 0.069}}, "ground_state": {"method": "r²SCAN", "program": "our DFT code", "energy_above_hull_meV_per_atom": 39, "magnetic_order": "none"}, "notes_on_the_results": {"notes": ["Within 1.5 eV of the Fermi level the density of states, per eV and atom and averaged over about 0.1 eV, is highest (0.40) at the lower end of that range. Within 1.5 eV of the Fermi level it is lowest (0.24) at +1.15 eV.", "The rest of the states lies in shells that aren't named, such as most elements' outer s, or in no orbital, as between the atoms. At the Fermi level it is so large that the named shells are a poor description. Most metals' empty p shells aren't projected on, so their neighbours' counts and shares take in part of that weight."]}, "run_times": {"this_property": ["Our DFT code, r²SCAN single point with density of states (6 atoms, 726 k-points, 4,332-point k-mesh for the density of states): 33 s on 16 vCPUs (AMD EPYC)."]}}